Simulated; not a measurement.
{"formula": "MgHgTe2", "space_group": "Pmn2_1", "property": "second-order optical susceptibility", "method": {"name": "r²SCAN perturbation theory to third order, for the electrons at low frequency with the ions held, on the structure from r²SCAN+rVV10", "program": "The DFT code, with our own scripts for the figures over directions", "known_error": "In our tests on CdTe, ZnGeP₂, GaAs and ZnO, whose gaps in r²SCAN are under 1.5 eV, the largest entries were 1.2, 1.2, 1.35 and 3.2 times those measured with infrared light (ZnO's by Zu et al., arXiv:2304.14532), and a smaller entry was far rougher."}, "notes": ["The response has local fields but no excitons, and keeps r²SCAN's own gap, which is about 1.0 eV on its k-mesh, though a mesh can miss the band edges.", "d is half of χ⁽²⁾, in Voigt's notation with x, y and z along a, b and c. Symmetry, and Kleinman's at low frequency, gives the entries that aren't listed, and all change sign in the inverted crystal.", "A powder's d is Kurtz and Perry's root mean square over orientations, which ignores phase matching. The largest d is a size, without its sign.", "A direction in square brackets is a lattice vector's.", "The tests that give the known error had no compound of Hg.", "The values leave out spin–orbit coupling.", "The remaining notes are on the crystal's structure and ground state.", "Without spin–orbit coupling, a narrow gap in r²SCAN+rVV10 of a compound of Sb, Te, Hg or Tl can be too wide as well as too narrow.", "With spin–orbit coupling a gap in r²SCAN+rVV10 is usually too narrow, so it needn't be nearer the real one than the gap without."], "structure": {"cell": {"a": 4.598, "b": 9.135, "c": 6.483}, "sites": [["Mg", "2a", 0, 0.1231, 0], ["Hg", "2a", 0, 0.6255, 0.0043], ["Te", "2a", 0, 0.3714, 0.2505], ["Te", "2a", 0, 0.8793, 0.2586]], "relaxed_in": "r²SCAN+rVV10", "starting_structure": "a calculated one from the Alexandria database"}, "values": {"powder_d_pm_per_V": 87.0, "largest_d_with_pump_and_harmonic_polarised_alike_pm_per_V": 136, "light_polarised_for_that_d": "along [201]", "d_pm_per_V": {"d31": -118, "d32": 84.3, "d33": -2.9}, "refractive_indices_for_light_polarised": {"along a": 2.887, "along b": 2.75, "along c": 2.759}, "miller_ratio_pm_per_V": 0.272}, "ground_state": {"method": "r²SCAN+rVV10", "program": "dft", "energy_above_hull_meV_per_atom": 12, "magnetic_order": "none"}, "notes_on_the_results": {"notes": ["Miller's ratio is the powder's d over the cube of the mean linear susceptibility. The run bounds its own numerical error at 0.08 pm/V in an entry of d."]}, "run_times": {"this_property": ["r²SCAN DFPT Raman tensors and χ⁽²⁾ with their ground state (8 atoms, 60 k-points, 385-point k-mesh for the density and further k-points of its own for the field's response): 11 min on 16 vCPUs (AMD EPYC)."]}}